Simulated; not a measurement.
{"formula": "La5InS8", "space_group": "I-4", "property": "quasiparticle band gap", "method": {"name": "G₀W₀ from r²SCAN with the DFT code's correction for the incomplete basis and the self-energy's off-diagonal terms, without phonons or spin–orbit coupling, but for the values that name the coupling", "program": "The DFT code, with the basis correction and the off-diagonal terms from", "known_error": "In our tests on 3 compounds of La or Th, G₀W₀ from r²SCAN with the basis correction and the off-diagonal terms missed 3 measured band gaps by 0.4 eV on average (by 7% in the median) and by 0.6 at worst, and was always too wide. Spin–orbit coupling was included in those tests."}, "notes": ["For the gap with spin–orbit coupling, each band edge is moved as the coupling moves it in r²SCAN.", "Coordinates of k are in the reciprocal axes of the conventional cell."], "values": {"band_gap_eV": 1.83, "gap_type": "indirect", "valence_top_at": "zone-boundary point k = (0.5, 0.5, 0)", "conduction_bottom_at": "Γ", "least_direct_gap_eV": 2.27, "least_direct_gap_at": "near k = (0.44, 0.4, 0)", "numerical_error_eV": 0.25, "quasiparticle_weight_at_valence_top": 0.77, "quasiparticle_weight_at_conduction_bottom": 0.77, "gap_between_the_same_states_in_r²SCAN_eV": 1.05, "gap_between_the_same_states_with_bare_exchange_eV": 7.3, "band_gap_with_spin_orbit_eV": 1.83, "least_direct_gap_with_spin_orbit_eV": 2.26}, "structure": {"cell": {"a": 8.864, "c": 8.732}, "sites": [["La", "2a", 0, 0, 0], ["La", "8g", 0.1342, 0.248, 0.6198], ["In", "2c", 0, 0.5, 0.25], ["S", "8g", 0.0745, 0.3166, 0.9371], ["S", "8g", 0.0768, 0.1645, 0.3015]], "relaxed_in": "r²SCAN", "starting_structure": "a calculated one from the Alexandria database"}, "ground_state": {"method": "r²SCAN", "program": "dft", "energy_above_hull_meV_per_atom": 38, "band_gap_eV": 1.05, "magnetic_order": "none"}, "notes_on_the_results": {"notes": ["On 32 k-points, with the screening and the empty bands cut off at 100 eV, G₀W₀'s gap is an unconverged 1.99 eV between the two states that form the edges with the basis correction, but before the bands mix. Extrapolating the mesh, from 16 and 32 points, changes that by 0.00 eV. The DFT code's own correction for the incomplete basis, taken from two further runs on that finer mesh, one without it and one with it and with the program's own choice of bands and screening cutoff, changes it by 0.00 eV. The self-energy's off-diagonal terms, which let the bands mix, are from one more run on that mesh, with more bands, and change the gap by −0.16 eV. The numerical error is about ±0.25 eV, mostly from the basis. The basis's share of that error isn't measured for this crystal, but is taken as 40% of the correction, and at least 0.25 eV. That of the mixing is taken as 1% of the gap.", "r²SCAN can mix the empty f levels of La with the d levels, which the off-diagonal terms can undo.", "The weights Z, the gaps between the same states and any remark on the bands' order are for the states before they mix.", "The compact f levels of La converge very slowly with the basis in GW, so where they form a band edge, the gap rests on the DFT code's correction for that basis, and may be off by a few tenths of an eV.", "Spin–orbit coupling changes r²SCAN's gap by under 0.02 eV.", "The quasiparticle equation is linearised, but for the off-diagonal terms' effect, which is the difference between its roots with and without them. The weights Z are from the runs without the basis correction.", "The DFT code gives the quasiparticle levels and their correction for the basis, and our own scripts extrapolate them in k-points and interpolate them onto a denser mesh of k-points."]}, "run_times": {"this_property": ["G₀W₀@r²SCAN quasiparticle energies with their ground state (14 atoms, 16 k-points, 837 bands, 100 eV screening cutoff): 3.8 min on 4 vCPUs (Intel Xeon).", "G₀W₀@r²SCAN quasiparticle energies with their ground state (14 atoms, 32 k-points, 837 bands, 100 eV screening cutoff): 3.5 min on 16 vCPUs (Intel Xeon).", "r²SCAN single point with band energies (14 atoms, 3×3×3 k-mesh, bands at 4 k-points): 11 s on 4 vCPUs (Intel Xeon).", "G₀W₀@r²SCAN quasiparticle energies without the basis correction, with their ground state (14 atoms, 32 k-points, 837 bands, 100 eV screening cutoff): 5.0 min on 4 vCPUs (Intel Xeon).", "G₀W₀@r²SCAN quasiparticle energies with the basis correction, with their ground state (14 atoms, 32 k-points, 544 bands, 100 eV screening cutoff): 5.2 min on 4 vCPUs (Intel Xeon).", "G₀W₀@r²SCAN quasiparticle energies with the basis correction and off-diagonal terms, with their ground state (14 atoms, 32 k-points, 654 bands, 100 eV screening cutoff): 24 min on 4 vCPUs (Intel Xeon).", "r²SCAN+SOC single point with band energies (14 atoms, 3×3×3 k-mesh, with a search for the band edges over many further k-points): 20 s on 16 vCPUs (Intel Xeon).", "Together these used 3.6 vCPU-hours."]}}